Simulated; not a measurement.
{"formula": "Ba2YTaO6", "space_group": "Fm-3m", "property": "Seebeck coefficient against doping and temperature", "of": {"carriers": "electrons"}, "method": {"name": "Boltzmann equation at a constant relaxation time, on HSE06's bands with spin–orbit coupling, as our own script fitted them to its levels and r²SCAN's", "program": "The DFT code and BoltzTraP2 26.3.1"}, "notes": ["BoltzTraP2 interpolated the bands from 81 k-points that symmetry leaves distinct, and misses further points near the edges by about 1 meV.", "Each mass is that of one parabolic band with as many electrons and the same conductivity or Seebeck coefficient.", "While one sign of carrier conducts, the coefficient depends on how the relaxation time changes with energy, and not on its length. The second set of values has scattering in proportion to the density of states, which in doped crystals missed measurements by more, nearly always falling short, and sometimes had the wrong sign.", "Doping only moves the Fermi level in the static crystal's bands, which is crude at 10²¹ per cm³. Phonon drag and polarons are left out, and whether the crystal can be so doped or so heated isn't calculated.", "The remaining notes are on the crystal's structure and ground state.", "In a wide-gap oxide of Ti, V, Nb, Ta, Mo or W, the gap in r²SCAN is typically 0 to 15% below the measured edge of absorption, by our tests."], "caution": "Some of these results are doubtful; see the notes after them.", "values": {"net_doping_per_cm3": [1e+18, 1e+19, 1e+20, 1e+21], "seebeck_coefficient_microvolt_per_K": {"300 K": [-539, -344, -171, -68], "600 K": [-660, -463, -273, -119], "900 K": [-725, -527, -332, -156]}, "seebeck_coefficient_with_scattering_by_density_of_states_microvolt_per_K": {"300 K": [-460, -267, -105, -32], "600 K": [-573, -376, -192, -74], "900 K": [-645, -447, -257, -110]}, "conductivity_over_relaxation_time_1e18_per_ohm_m_s": {"300 K": [0.041, 0.41, 4.0, 39], "600 K": [0.04, 0.4, 3.9, 38], "900 K": [0.039, 0.39, 3.9, 37]}, "fermi_level_above_the_conduction_band_bottom_eV": {"300 K": [-0.09, -0.03, 0.05, 0.21], "600 K": [-0.25, -0.13, 0.0, 0.19], "900 K": [-0.43, -0.25, -0.07, 0.17]}, "conductivity_mass_in_electron_masses": {"300 K": [0.69, 0.69, 0.7, 0.73], "600 K": [0.71, 0.71, 0.71, 0.74], "900 K": [0.73, 0.73, 0.73, 0.75]}, "seebeck_mass_in_electron_masses": {"300 K": [1.4, 1.4, 1.6, 2.3], "600 K": [1.8, 1.8, 1.9, 2.2], "900 K": [2.0, 2.0, 2.0, 2.1]}, "highest_power_factor_over_relaxation_time_1e10_W_per_m_K2_s": {"300 K": 18, "600 K": 54, "900 K": 91}, "doping_at_that_power_factor_per_cm3": {"300 K": 1e+21, "600 K": 1e+21, "900 K": 1e+21}, "seebeck_coefficient_at_that_power_factor_microvolt_per_K": {"300 K": -68, "600 K": -119, "900 K": -156}, "with_a_coefficient_of_at_least_100_microvolt_per_K": {"highest_power_factor_over_relaxation_time_1e10_W_per_m_K2_s": {"300 K": 15}, "doping_at_that_power_factor_per_cm3": {"300 K": 4e+20}, "seebeck_coefficient_at_that_power_factor_microvolt_per_K": {"300 K": -101}}, "gap_of_these_bands_eV": 4.92}, "structure": {"cell": {"a": 8.458}, "sites": [["Ba", "8c", 0.25, 0.25, 0.25], ["Y", "4a", 0, 0, 0], ["Ta", "4b", 0.5, 0.5, 0.5], ["O", "24e", 0.2643, 0, 0]], "relaxed_in": "r²SCAN", "starting_structure": "a calculated one from the Materials Project"}, "ground_state": {"method": "r²SCAN", "program": "dft", "energy_above_hull_meV_per_atom": 0, "magnetic_order": "none"}, "notes_on_the_results": {"notes": ["The bands are r²SCAN's, corrected by a fit to HSE06's own levels at 52 k-points. Near the edges the fit misses a point that is left out of it by about 2 meV, on average.", "The bands have a gap of 4.92 eV, against a gap of 3.93 eV in r²SCAN with spin–orbit coupling.", "Within 0.3 eV of their bottom, the conduction bands have minima at Γ (one valley, shared by 2 bands) and at Γ (one valley, 0.21 eV higher).", "The highest power factor is sought among the dopings of 10¹⁷ to 10²¹ per cm³ that give the coefficient the carriers' own sign, and leave the Fermi level within 0.5 eV of the gap. At 300, 600 and 900 K it is still rising at one of those limits. At 300 K its coefficient is under 100 μV/K in size, so the carriers' own conduction of heat would leave a poor thermoelectric."], "on_the_method": {"known_error": "In our only tests with gaps over 1 eV in r²SCAN, on three oxides and TiCoSb, whose gaps reach 2.2 eV, it fell short of all 14 measured coefficients, typically by a third."}}, "run_times": {"this_property": ["r²SCAN+SOC single point with band energies, 2 runs (10 atoms, 4×4×4 k-mesh): 10 s (bands at 20 k-points) and 16 s (bands at 59 k-points) on 16 vCPUs (AMD EPYC).", "r²SCAN+SOC single point with band energies, 3 runs (10 atoms, 4×4×4 k-mesh): from 13 s (bands at 4 k-points) to 24 s (bands at 18 k-points) on 4 vCPUs (AMD EPYC), summing to 50 s.", "Gaussian-process model of a hybrid's correction to the bands, 3 runs: 1 to 2 s each on 4 vCPUs (Intel Xeon), summing to 5 s.", "HSE06+SOC single point with band energies, 2 runs (10 atoms, 3×3×3 k-mesh, light settings): 88 s (bands at 28 k-points) and 88 s (bands at 20 k-points) on 16 vCPUs (AMD EPYC).", "BoltzTraP2, band interpolation and Boltzmann transport (10 atoms, 14 bands, 81 irreducible k-points): 6 s on 4 vCPUs (Intel Xeon).", "BoltzTraP2, band interpolation and search for valleys (10 atoms, 14 bands, 81 irreducible k-points): 3 s on 4 vCPUs (Intel Xeon).", "Together these used 58 vCPU-minutes."]}}